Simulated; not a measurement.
{"series": "On LiF(100), a reagent hands one Cl to one Li atom, and leaves with one of the surface's halogen atoms", "what_changes": "the reagent", "about": "These values are gathered from the members' own records, and the series may have further members that aren't given here. A pair of members is compared in the methods that have both. The methods disagree on it if two put it in opposite orders, each by more than any stated margin, and it's otherwise too close to tell if one is within that margin. Signs are counted likewise. A percentage is null where the mean size is within the margin. Agreement between methods doesn't show that they're right.", "quantities": [{"quantity": "the barrier from the lowest earlier minimum on the surface to the saddle, in eV", "methods_and_checks": ["A model of a step in thermal atomic layer etching. Materials and reagents are varied systematically, so this pair needn't be a known or workable etch. A star marks what is bound to the surface. Each gas is the one written molecule, though some would condense or form dimers, as those of Al and Ga do strongly. Plane-wave PAW DFT on slabs in the DFT code, with no zero-point terms. A learned potential proposed the structures, r²SCAN+rVV10 converged them, and any other method is a single point on those. This sort missed our check against the temperatures at which chlorosilanes begin to exchange Cl for F on fluoride powders, which tests only an order. Over 14 cases, the path's highest point over the free reagent in r²SCAN+rVV10 put 16 of 22 like pairs (73%) in the measured order, where the mark was 75% and chance gives 50%. No other reagent or sort of surface was tested. Si(CH₃)₄, which doesn't react, lay above SiCl₄ on 5 of the 5 fluorides that have both values, where the mark was 5 of 6. No single step's measured barrier was found. RPBE has no dispersion term, so can put a state that dispersion binds, as it does a large adsorbed molecule, far too high. The methods' agreement is therefore also counted without it. A search with twice the effort and another seed led DFT to a highest saddle or a product over 0.1 eV lower in 8 of 28 repeated cases (by up to 1.19 eV), and to another sort of outcome in 3. On bare oxides alone, it found a lower one in 4 of 7. "], "members": [{"member": "AlCl(CH₃)₂", "note": "F* + AlCl(CH₃)₂ → Cl* + AlF(CH₃)₂. Al goes to a bridging F of the same Li atom. The path rises with no saddle."}, {"member": "AlCl₂(CH₃)", "note": "F* + AlCl₂(CH₃) → Cl* + AlFCl(CH₃). Al goes to a bridging F of the same Li atom. The Al–F bond is already made at the path's start, and its forming may have a barrier. In r²SCAN+rVV10 this path's own products lie 0.8 eV above the saddle. In r²SCAN+rVV10 another proposed path, which wasn't followed, has a saddle 0.9 eV lower. Its own record lists a doubt.", "r²SCAN+rVV10": 0.97, "HSE06-D3(BJ)": 0.92, "rev-vdW-DF2": 0.95, "RPBE": 1.05, "ωB97M-V": 0.94}, {"member": "AlCl₃", "note": "F* + AlCl₃ → Cl* + AlFCl₂. Al goes to a bridging F of the same Li atom. The Al–F bond is already made at the path's start, and its forming may have a barrier. In r²SCAN+rVV10 this path's own products lie 1.0 eV above the saddle.", "r²SCAN+rVV10": 0.94, "HSE06-D3(BJ)": 0.88, "rev-vdW-DF2": 0.92, "RPBE": 1.02, "ωB97M-V": 0.91}, {"member": "BCl₃", "note": "F* + BCl₃ → Cl* + BFCl₂. B goes to a bridging F of the same Li atom. Its own record lists a doubt. Its saddle is very loose, or another motion's.", "r²SCAN+rVV10": 0.54, "HSE06-D3(BJ)": 0.52, "rev-vdW-DF2": 0.48, "RPBE": 0.26, "ωB97M-V": 0.54}, {"member": "BFCl₂", "note": "F* + BFCl₂ → Cl* + BF₂Cl. B goes to a bridging F of the same Li atom. The B–F bond is already made at the path's start, so its saddle is only a later part's, and an earlier one may lie higher. Its own record lists a doubt.", "r²SCAN+rVV10": 0.6, "HSE06-D3(BJ)": 0.56, "rev-vdW-DF2": 0.52, "RPBE": 0.27, "ωB97M-V": 0.59}, {"member": "BF₂Cl", "note": "F* + BF₂Cl → Cl* + BF₃. B goes to a bridging F that isn't bonded to that Li atom. A learned potential found a lower route with no saddle. The B–F bond forms before the path's start. A rough scan in DFT found no higher saddle on the way into that adduct. In r²SCAN+rVV10 this path's own products lie 0.6 eV above the saddle. Its path's highest saddle is another motion's."}, {"member": "CCl₄", "note": "F* + CCl₄ → Cl* + CFCl₃. C goes to a bridging F that isn't bonded to that Li atom. On its way CCl₃ is held as a cation, with a Bader charge of +0.5. In r²SCAN+rVV10 this path's own products lie 0.1 eV above the saddle. Its path's highest saddle is another motion's."}, {"member": "CH₃COCl", "note": "F* + CH₃COCl → Cl* + CH₃COF. C goes to a bridging F of the same Li atom. A learned potential found a lower route with no saddle. Its own record lists a doubt. Its saddle is very loose, or another motion's.", "r²SCAN+rVV10": 1.27, "HSE06-D3(BJ)": 1.27, "rev-vdW-DF2": 1.23, "RPBE": 1.05, "ωB97M-V": 1.27}, {"member": "GaCl₃", "note": "F* + GaCl₃ → Cl* + GaFCl₂. Ga goes to a bridging F that isn't bonded to that Li atom. Its path ends far above the lowest product."}, {"member": "HCl", "note": "F* + HCl → Cl* + HF. H goes to a bridging F of the same Li atom. A learned potential found a lower route with no saddle. Its own record lists a doubt.", "r²SCAN+rVV10": 0.83, "HSE06-D3(BJ)": 0.76, "rev-vdW-DF2": 0.79, "RPBE": 0.68, "ωB97M-V": 0.84}, {"member": "HfCl₄", "note": "F* + HfCl₄ → Cl* + HfFCl₃. Hf goes to a bridging F of the same Li atom. The path rises with no saddle."}, {"member": "MoO₂Cl₂", "note": "F* + MoO₂Cl₂ → Cl* + MoO₂FCl. Mo goes to a bridging F of the same Li atom. No saddle was found on its path, and the barrier is unknown."}, {"member": "NbCl₅", "note": "F* + NbCl₅ → Cl* + NbFCl₄. Nb goes to a bridging F of the same Li atom. The Nb–F bond is already made at the path's start, and its forming may have a barrier. In r²SCAN+rVV10 this path's own products lie 0.5 eV above the saddle. In r²SCAN+rVV10 another proposed path, which wasn't followed, has a saddle 0.4 eV lower. Its own record lists a doubt.", "r²SCAN+rVV10": 0.82, "HSE06-D3(BJ)": 0.83, "rev-vdW-DF2": 0.76, "RPBE": 0.55, "ωB97M-V": 0.79}, {"member": "PCl₃", "note": "F* + PCl₃ → Cl* + PFCl₂. P goes to a bridging F that isn't bonded to that Li atom. In r²SCAN+rVV10 this path's own products lie 0.6 eV above the saddle. Its path ends far above the lowest product."}, {"member": "SOCl₂", "note": "F* + SOCl₂ → Cl* + SOFCl. S goes to a bridging F of the same Li atom. A learned potential found a lower route with no saddle. Its own record lists a doubt.", "r²SCAN+rVV10": 1.16, "HSE06-D3(BJ)": 1.19, "rev-vdW-DF2": 1.13, "RPBE": 1.1, "ωB97M-V": 1.34}, {"member": "SiCl(CH₃)₃", "note": "F* + SiCl(CH₃)₃ → Cl* + SiF(CH₃)₃. Si goes to a bridging F of the same Li atom. In r²SCAN+rVV10 this path's own products lie 0.6 eV above the saddle. Its path ends far above the lowest product."}, {"member": "SiCl₂(CH₃)₂", "note": "F* + SiCl₂(CH₃)₂ → Cl* + SiFCl(CH₃)₂. Si goes to a bridging F that isn't bonded to that Li atom. In r²SCAN+rVV10 this path's own products lie 1.0 eV above the saddle. Its path ends far above the lowest product."}, {"member": "SiCl₃(CH₃)", "note": "F* + SiCl₃(CH₃) → Cl* + SiFCl₂(CH₃). Si goes to a bridging F of the same Li atom. In r²SCAN+rVV10 this path's own products lie 0.9 eV above the saddle. In r²SCAN+rVV10 another proposed path, which wasn't followed, has a saddle 0.2 eV lower. Its path ends far above the lowest product."}, {"member": "SiCl₄", "note": "F* + SiCl₄ → Cl* + SiFCl₃. Si goes to a bridging F of the same Li atom. The Si–F bond is already made at the path's start, so its saddle is only a later part's, and an earlier one may lie higher. No path was converged up to one of its minima, so a higher saddle may lie there. In r²SCAN+rVV10 another proposed path, which wasn't followed, has a saddle 0.4 eV lower. Its own record lists a doubt.", "r²SCAN+rVV10": 0.98, "HSE06-D3(BJ)": 0.93, "rev-vdW-DF2": 0.99, "RPBE": 1.06, "ωB97M-V": 0.98}, {"member": "SiFCl₃", "note": "F* + SiFCl₃ → Cl* + SiF₂Cl₂. Si goes to a bridging F of the same Li atom. In r²SCAN+rVV10 another proposed path, which the kept run didn't follow, has a saddle 0.5 eV lower. Its own record lists a doubt. Its saddle is very loose, or another motion's.", "r²SCAN+rVV10": 0.85, "HSE06-D3(BJ)": 0.8, "rev-vdW-DF2": 0.85, "RPBE": 0.88, "ωB97M-V": 0.86}, {"member": "SiF₂Cl₂", "note": "F* + SiF₂Cl₂ → Cl* + SiF₃Cl. Si goes to a bridging F that isn't bonded to that Li atom. In r²SCAN+rVV10 another proposed path, which wasn't followed, has a saddle 0.6 eV lower. Its own record lists a doubt.", "r²SCAN+rVV10": 0.76, "HSE06-D3(BJ)": 0.71, "rev-vdW-DF2": 0.88, "RPBE": 1.21, "ωB97M-V": 0.79}, {"member": "SiF₃Cl", "note": "F* + SiF₃Cl → Cl* + SiF₄. Si goes to a bridging F that isn't bonded to that Li atom. In r²SCAN+rVV10 another proposed path, which wasn't followed, has a saddle 0.6 eV lower. Its own record lists a doubt.", "r²SCAN+rVV10": 0.64, "HSE06-D3(BJ)": 0.62, "rev-vdW-DF2": 0.7, "RPBE": 0.86, "ωB97M-V": 0.65}, {"member": "SiHCl(CH₃)₂", "note": "F* + SiHCl(CH₃)₂ → Cl* + SiHF(CH₃)₂. Si goes to a bridging F that isn't bonded to that Li atom. In r²SCAN+rVV10 this path's own products lie 1.0 eV above the saddle. Its path ends far above the lowest product."}, {"member": "SiHCl₃", "note": "F* + SiHCl₃ → Cl* + SiHFCl₂. Si goes to a bridging F of the same Li atom. Its own record lists a doubt. Its saddle is very loose, or another motion's.", "r²SCAN+rVV10": 0.82, "HSE06-D3(BJ)": 0.76, "rev-vdW-DF2": 0.82, "RPBE": 0.86, "ωB97M-V": 0.82}, {"member": "SiH₂Cl₂", "note": "F* + SiH₂Cl₂ → Cl* + SiH₂FCl. Si goes to a bridging F of the same Li atom. The Si–F bond forms before the path's start. A rough scan in DFT found no higher saddle on the way into that adduct. No path was converged up to one of its minima, so a higher saddle may lie there. In r²SCAN+rVV10 another proposed path, which the kept run didn't follow, has a saddle 0.4 eV lower. Its own record lists a doubt. Its saddle is very loose, or another motion's.", "r²SCAN+rVV10": 1.05, "HSE06-D3(BJ)": 1.0, "rev-vdW-DF2": 1.05, "RPBE": 1.08, "ωB97M-V": 1.07}, {"member": "SnCl₂", "note": "F* + SnCl₂ → Cl* + SnFCl. Sn goes to a bridging F that isn't bonded to that Li atom. Its path ends far above the lowest product."}, {"member": "SnCl₄", "note": "F* + SnCl₄ → Cl* + SnFCl₃. Sn goes to a bridging F of the same Li atom. The path rises with no saddle."}, {"member": "TaCl₅", "note": "F* + TaCl₅ → Cl* + TaFCl₄. Ta goes to a bridging F of the same Li atom. The Ta–F bond is already made at the path's start, and its forming may have a barrier. In r²SCAN+rVV10 this path's own products lie 0.5 eV above the saddle. No path was converged up to one of its minima, so a higher saddle may lie there. In r²SCAN+rVV10 another proposed path, which the kept run didn't follow, has a saddle 0.4 eV lower. Its own record lists a doubt. Its saddle is very loose, or another motion's.", "r²SCAN+rVV10": 0.86, "HSE06-D3(BJ)": 0.86, "rev-vdW-DF2": 0.84, "RPBE": 0.67, "ωB97M-V": 0.84}, {"member": "TiCl₄", "note": "F* + TiCl₄ → Cl* + TiFCl₃. Ti goes to a bridging F of the same Li atom. Another pose relaxed to a reacted state, so there may be an easier way. In r²SCAN+rVV10 this path's own products lie 0.5 eV above the saddle. Only a part of the step has a saddle."}, {"member": "WCl₆", "note": "F* + WCl₆ → Cl* + WFCl₅. W goes to a bridging F of the same Li atom. The W–F bond is already made at the path's start, and its forming may have a barrier. No path was converged up to one of its minima, so a higher saddle may lie there. In r²SCAN+rVV10 another proposed path, which wasn't followed, has a saddle 0.4 eV lower. Its own record lists a doubt.", "r²SCAN+rVV10": 1.25, "HSE06-D3(BJ)": 1.19, "rev-vdW-DF2": 1.28, "RPBE": 1.5}, {"member": "ZrCl₄", "note": "F* + ZrCl₄ → Cl* + ZrFCl₃. Zr goes to a bridging F of the same Li atom. The path rises with no saddle."}], "agreement": {"margin": 0.03, "all methods but RPBE": {"on_each_member's_sign": {"agree": 16, "disagree": 0}, "on_each_pair's_order": {"agree": 99, "disagree": 8, "too_close_to_tell": 13}}, "all methods": {"on_each_member's_sign": {"agree": 16, "disagree": 0}, "on_each_pair's_order": {"agree": 80, "disagree": 20, "too_close_to_tell": 20}}, "HSE06-D3(BJ) against r²SCAN+rVV10": {"on_each_member's_sign": {"agree": 16, "disagree": 0}, "on_each_pair's_order": {"agree": 106, "disagree": 0, "too_close_to_tell": 14}, "mean_difference": -0.0337, "mean_absolute_difference_as_percent_of_the_mean_size": 4.3, "mean_absolute_difference_in_changes_between_members_as_percent_of_their_mean_size": 13.4}, "rev-vdW-DF2 against r²SCAN+rVV10": {"on_each_member's_sign": {"agree": 16, "disagree": 0}, "on_each_pair's_order": {"agree": 103, "disagree": 4, "too_close_to_tell": 13}, "mean_difference": -0.00937, "mean_absolute_difference_as_percent_of_the_mean_size": 4.1, "mean_absolute_difference_in_changes_between_members_as_percent_of_their_mean_size": 21.7}, "ωB97M-V against r²SCAN+rVV10": {"on_each_member's_sign": {"agree": 15, "disagree": 0}, "on_each_pair's_order": {"agree": 91, "disagree": 1, "too_close_to_tell": 13}, "mean_difference": 0.00933, "mean_absolute_difference_as_percent_of_the_mean_size": 2.9, "mean_absolute_difference_in_changes_between_members_as_percent_of_their_mean_size": 18.8}, "RPBE against r²SCAN+rVV10": {"on_each_member's_sign": {"agree": 16, "disagree": 0}, "on_each_pair's_order": {"agree": 83, "disagree": 16, "too_close_to_tell": 21}, "mean_difference": -0.015, "mean_absolute_difference_as_percent_of_the_mean_size": 19.2, "mean_absolute_difference_in_changes_between_members_as_percent_of_their_mean_size": 100.3}}}, {"quantity": "the largest rise on the whole way from the reactants to the products, any desorption included, in eV", "methods_and_checks": ["A model of a step in thermal atomic layer etching. Materials and reagents are varied systematically, so this pair needn't be a known or workable etch. A star marks what is bound to the surface. Each gas is the one written molecule, though some would condense or form dimers, as those of Al and Ga do strongly. Plane-wave PAW DFT on slabs in the DFT code, with no zero-point terms. A learned potential proposed the structures, r²SCAN+rVV10 converged them, and any other method is a single point on those. This sort missed our check against the temperatures at which chlorosilanes begin to exchange Cl for F on fluoride powders, which tests only an order. Over 14 cases, the path's highest point over the free reagent in r²SCAN+rVV10 put 16 of 22 like pairs (73%) in the measured order, where the mark was 75% and chance gives 50%. No other reagent or sort of surface was tested. Si(CH₃)₄, which doesn't react, lay above SiCl₄ on 5 of the 5 fluorides that have both values, where the mark was 5 of 6. No single step's measured barrier was found. RPBE has no dispersion term, so can put a state that dispersion binds, as it does a large adsorbed molecule, far too high. The methods' agreement is therefore also counted without it. A search with twice the effort and another seed led DFT to a highest saddle or a product over 0.1 eV lower in 8 of 28 repeated cases (by up to 1.19 eV), and to another sort of outcome in 3. On bare oxides alone, it found a lower one in 4 of 7. "], "members": [{"member": "AlCl(CH₃)₂", "note": "F* + AlCl(CH₃)₂ → Cl* + AlF(CH₃)₂. Al goes to a bridging F of the same Li atom. No saddle was found on its path.", "r²SCAN+rVV10": 1.52, "HSE06-D3(BJ)": 1.6, "rev-vdW-DF2": 1.31, "RPBE": 0.7, "ωB97M-V": 1.42}, {"member": "AlCl₂(CH₃)", "note": "F* + AlCl₂(CH₃) → Cl* + AlFCl(CH₃). Al goes to a bridging F of the same Li atom. The Al–F bond is already made at the path's start, and its forming may have a barrier. In r²SCAN+rVV10 this path's own products lie 0.8 eV above the saddle. In r²SCAN+rVV10 another proposed path, which wasn't followed, has a saddle 0.9 eV lower. Its own record lists a doubt.", "r²SCAN+rVV10": 1.72, "HSE06-D3(BJ)": 1.83, "rev-vdW-DF2": 1.51, "RPBE": 1.05, "ωB97M-V": 1.62}, {"member": "AlCl₃", "note": "F* + AlCl₃ → Cl* + AlFCl₂. Al goes to a bridging F of the same Li atom. The Al–F bond is already made at the path's start, and its forming may have a barrier. In r²SCAN+rVV10 this path's own products lie 1.0 eV above the saddle.", "r²SCAN+rVV10": 1.94, "HSE06-D3(BJ)": 2.07, "rev-vdW-DF2": 1.72, "RPBE": 1.17, "ωB97M-V": 1.85}, {"member": "BCl₃", "note": "F* + BCl₃ → Cl* + BFCl₂. B goes to a bridging F of the same Li atom. In r²SCAN+rVV10 it is the leaving molecule's desorption (with any later settling of the surface), after the exchange, from the most strongly bound state that a separate search found, into which no path was calculated. Along the path alone it's 0.54 eV. Its own record lists a doubt. Its saddle is very loose, or another motion's.", "r²SCAN+rVV10": 0.88, "HSE06-D3(BJ)": 0.99, "rev-vdW-DF2": 0.65, "RPBE": 0.42, "ωB97M-V": 0.84}, {"member": "BFCl₂", "note": "F* + BFCl₂ → Cl* + BF₂Cl. B goes to a bridging F of the same Li atom. The B–F bond is already made at the path's start, so its saddle is only a later part's, and an earlier one may lie higher. In r²SCAN+rVV10 it is the leaving molecule's desorption (with any later settling of the surface), after the exchange, from the most strongly bound state that a separate search found, into which no path was calculated. Along the path alone it's 0.60 eV. Its own record lists a doubt.", "r²SCAN+rVV10": 0.93, "HSE06-D3(BJ)": 0.95, "rev-vdW-DF2": 0.67, "RPBE": 0.27, "ωB97M-V": 0.85}, {"member": "BF₂Cl", "note": "F* + BF₂Cl → Cl* + BF₃. B goes to a bridging F that isn't bonded to that Li atom. A learned potential found a lower route with no saddle. The B–F bond forms before the path's start. A rough scan in DFT found no higher saddle on the way into that adduct. In r²SCAN+rVV10 this path's own products lie 0.6 eV above the saddle. Its path ends far above the lowest product."}, {"member": "CCl₄", "note": "F* + CCl₄ → Cl* + CFCl₃. C goes to a bridging F that isn't bonded to that Li atom. On its way CCl₃ is held as a cation, with a Bader charge of +0.5. In r²SCAN+rVV10 this path's own products lie 0.1 eV above the saddle. Its path ends far above the lowest product."}, {"member": "CH₃COCl", "note": "F* + CH₃COCl → Cl* + CH₃COF. C goes to a bridging F of the same Li atom. A learned potential found a lower route with no saddle. Its own record lists a doubt. Its saddle is very loose, or another motion's.", "r²SCAN+rVV10": 1.27, "HSE06-D3(BJ)": 1.27, "rev-vdW-DF2": 1.23, "RPBE": 1.28, "ωB97M-V": 1.27}, {"member": "GaCl₃", "note": "F* + GaCl₃ → Cl* + GaFCl₂. Ga goes to a bridging F that isn't bonded to that Li atom. Its path ends far above the lowest product."}, {"member": "HCl", "note": "F* + HCl → Cl* + HF. H goes to a bridging F of the same Li atom. A learned potential found a lower route with no saddle. Its own record lists a doubt.", "r²SCAN+rVV10": 0.83, "HSE06-D3(BJ)": 0.76, "rev-vdW-DF2": 0.79, "RPBE": 0.68, "ωB97M-V": 0.84}, {"member": "HfCl₄", "note": "F* + HfCl₄ → Cl* + HfFCl₃. Hf goes to a bridging F of the same Li atom. No saddle was found on its path.", "r²SCAN+rVV10": 1.1, "HSE06-D3(BJ)": 1.28, "rev-vdW-DF2": 0.92, "RPBE": 0.18, "ωB97M-V": 1.07}, {"member": "MoO₂Cl₂", "note": "F* + MoO₂Cl₂ → Cl* + MoO₂FCl. Mo goes to a bridging F of the same Li atom. No saddle was found on its path, and the barrier is unknown."}, {"member": "NbCl₅", "note": "F* + NbCl₅ → Cl* + NbFCl₄. Nb goes to a bridging F of the same Li atom. The Nb–F bond is already made at the path's start, and its forming may have a barrier. In r²SCAN+rVV10 this path's own products lie 0.5 eV above the saddle. In r²SCAN+rVV10 another proposed path, which wasn't followed, has a saddle 0.4 eV lower. Its own record lists a doubt.", "r²SCAN+rVV10": 1.31, "HSE06-D3(BJ)": 1.54, "rev-vdW-DF2": 1.12, "RPBE": 0.6, "ωB97M-V": 1.23}, {"member": "PCl₃", "note": "F* + PCl₃ → Cl* + PFCl₂. P goes to a bridging F that isn't bonded to that Li atom. In r²SCAN+rVV10 this path's own products lie 0.6 eV above the saddle. Its path ends far above the lowest product."}, {"member": "SOCl₂", "note": "F* + SOCl₂ → Cl* + SOFCl. S goes to a bridging F of the same Li atom. A learned potential found a lower route with no saddle. Its own record lists a doubt.", "r²SCAN+rVV10": 1.16, "HSE06-D3(BJ)": 1.19, "rev-vdW-DF2": 1.13, "RPBE": 1.31, "ωB97M-V": 1.34}, {"member": "SiCl(CH₃)₃", "note": "F* + SiCl(CH₃)₃ → Cl* + SiF(CH₃)₃. Si goes to a bridging F of the same Li atom. In r²SCAN+rVV10 this path's own products lie 0.6 eV above the saddle. Its path ends far above the lowest product."}, {"member": "SiCl₂(CH₃)₂", "note": "F* + SiCl₂(CH₃)₂ → Cl* + SiFCl(CH₃)₂. Si goes to a bridging F that isn't bonded to that Li atom. In r²SCAN+rVV10 this path's own products lie 1.0 eV above the saddle. Its path ends far above the lowest product."}, {"member": "SiCl₃(CH₃)", "note": "F* + SiCl₃(CH₃) → Cl* + SiFCl₂(CH₃). Si goes to a bridging F of the same Li atom. In r²SCAN+rVV10 this path's own products lie 0.9 eV above the saddle. In r²SCAN+rVV10 another proposed path, which wasn't followed, has a saddle 0.2 eV lower. Its path ends far above the lowest product."}, {"member": "SiCl₄", "note": "F* + SiCl₄ → Cl* + SiFCl₃. Si goes to a bridging F of the same Li atom. The Si–F bond is already made at the path's start, so its saddle is only a later part's, and an earlier one may lie higher. No path was converged up to one of its minima, so a higher saddle may lie there. In r²SCAN+rVV10 another proposed path, which wasn't followed, has a saddle 0.4 eV lower. Its own record lists a doubt.", "r²SCAN+rVV10": 0.98, "HSE06-D3(BJ)": 0.93, "rev-vdW-DF2": 0.99, "RPBE": 1.33, "ωB97M-V": 0.98}, {"member": "SiFCl₃", "note": "F* + SiFCl₃ → Cl* + SiF₂Cl₂. Si goes to a bridging F of the same Li atom. In r²SCAN+rVV10 another proposed path, which the kept run didn't follow, has a saddle 0.5 eV lower. Its own record lists a doubt. Its saddle is very loose, or another motion's.", "r²SCAN+rVV10": 0.85, "HSE06-D3(BJ)": 0.8, "rev-vdW-DF2": 0.85, "RPBE": 1.15, "ωB97M-V": 0.86}, {"member": "SiF₂Cl₂", "note": "F* + SiF₂Cl₂ → Cl* + SiF₃Cl. Si goes to a bridging F that isn't bonded to that Li atom. In r²SCAN+rVV10 another proposed path, which wasn't followed, has a saddle 0.6 eV lower. Its own record lists a doubt.", "r²SCAN+rVV10": 0.76, "HSE06-D3(BJ)": 0.71, "rev-vdW-DF2": 0.88, "RPBE": 1.44, "ωB97M-V": 0.79}, {"member": "SiF₃Cl", "note": "F* + SiF₃Cl → Cl* + SiF₄. Si goes to a bridging F that isn't bonded to that Li atom. In r²SCAN+rVV10 another proposed path, which wasn't followed, has a saddle 0.6 eV lower. Its own record lists a doubt.", "r²SCAN+rVV10": 0.64, "HSE06-D3(BJ)": 0.62, "rev-vdW-DF2": 0.7, "RPBE": 1.33, "ωB97M-V": 0.65}, {"member": "SiHCl(CH₃)₂", "note": "F* + SiHCl(CH₃)₂ → Cl* + SiHF(CH₃)₂. Si goes to a bridging F that isn't bonded to that Li atom. In r²SCAN+rVV10 this path's own products lie 1.0 eV above the saddle. Its path ends far above the lowest product."}, {"member": "SiHCl₃", "note": "F* + SiHCl₃ → Cl* + SiHFCl₂. Si goes to a bridging F of the same Li atom. Its own record lists a doubt. Its saddle is very loose, or another motion's.", "r²SCAN+rVV10": 0.82, "HSE06-D3(BJ)": 0.76, "rev-vdW-DF2": 0.82, "RPBE": 1.1, "ωB97M-V": 0.82}, {"member": "SiH₂Cl₂", "note": "F* + SiH₂Cl₂ → Cl* + SiH₂FCl. Si goes to a bridging F of the same Li atom. The Si–F bond forms before the path's start. A rough scan in DFT found no higher saddle on the way into that adduct. No path was converged up to one of its minima, so a higher saddle may lie there. In r²SCAN+rVV10 another proposed path, which the kept run didn't follow, has a saddle 0.4 eV lower. Its own record lists a doubt. Its saddle is very loose, or another motion's.", "r²SCAN+rVV10": 1.05, "HSE06-D3(BJ)": 1.0, "rev-vdW-DF2": 1.05, "RPBE": 1.28, "ωB97M-V": 1.07}, {"member": "SnCl₂", "note": "F* + SnCl₂ → Cl* + SnFCl. Sn goes to a bridging F that isn't bonded to that Li atom. Its path ends far above the lowest product."}, {"member": "SnCl₄", "note": "F* + SnCl₄ → Cl* + SnFCl₃. Sn goes to a bridging F of the same Li atom. No saddle was found on its path.", "r²SCAN+rVV10": 1.18, "HSE06-D3(BJ)": 1.31, "rev-vdW-DF2": 1.05, "RPBE": 0.75, "ωB97M-V": 1.1}, {"member": "TaCl₅", "note": "F* + TaCl₅ → Cl* + TaFCl₄. Ta goes to a bridging F of the same Li atom. The Ta–F bond is already made at the path's start, and its forming may have a barrier. In r²SCAN+rVV10 this path's own products lie 0.5 eV above the saddle. No path was converged up to one of its minima, so a higher saddle may lie there. In r²SCAN+rVV10 another proposed path, which the kept run didn't follow, has a saddle 0.4 eV lower. Its own record lists a doubt.", "r²SCAN+rVV10": 1.38, "HSE06-D3(BJ)": 1.65, "rev-vdW-DF2": 1.18, "RPBE": 0.67, "ωB97M-V": 1.34}, {"member": "TiCl₄", "note": "F* + TiCl₄ → Cl* + TiFCl₃. Ti goes to a bridging F of the same Li atom. Another pose relaxed to a reacted state, so there may be an easier way. In r²SCAN+rVV10 this path's own products lie 0.5 eV above the saddle. Only a part of the step has a saddle, so this path may rise further. Its own record lists a doubt.", "r²SCAN+rVV10": 0.68, "HSE06-D3(BJ)": 0.86, "rev-vdW-DF2": 0.54, "RPBE": 0.47, "ωB97M-V": 0.58}, {"member": "WCl₆", "note": "F* + WCl₆ → Cl* + WFCl₅. W goes to a bridging F of the same Li atom. The W–F bond is already made at the path's start, and its forming may have a barrier. No path was converged up to one of its minima, so a higher saddle may lie there. In r²SCAN+rVV10 another proposed path, which wasn't followed, has a saddle 0.4 eV lower. Its own record lists a doubt.", "r²SCAN+rVV10": 1.25, "HSE06-D3(BJ)": 1.19, "rev-vdW-DF2": 1.28, "RPBE": 1.78}, {"member": "ZrCl₄", "note": "F* + ZrCl₄ → Cl* + ZrFCl₃. Zr goes to a bridging F of the same Li atom. In r²SCAN+rVV10 it counts from a deeper bound state that a separate search found, into which no path was calculated. Along the path alone it's 1.09 eV. No saddle was found on its path.", "r²SCAN+rVV10": 1.24, "HSE06-D3(BJ)": 1.45, "rev-vdW-DF2": 0.94, "RPBE": 0.21, "ωB97M-V": 1.24}], "agreement": {"margin": 0.03, "all methods but RPBE": {"on_each_member's_sign": {"agree": 21, "disagree": 0}, "on_each_pair's_order": {"agree": 156, "disagree": 39, "too_close_to_tell": 15}}, "all methods": {"on_each_member's_sign": {"agree": 21, "disagree": 0}, "on_each_pair's_order": {"agree": 74, "disagree": 118, "too_close_to_tell": 18}}, "HSE06-D3(BJ) against r²SCAN+rVV10": {"on_each_member's_sign": {"agree": 21, "disagree": 0}, "on_each_pair's_order": {"agree": 186, "disagree": 11, "too_close_to_tell": 13}, "mean_difference": 0.0605, "mean_absolute_difference_as_percent_of_the_mean_size": 8.9, "mean_absolute_difference_in_changes_between_members_as_percent_of_their_mean_size": 33.4}, "rev-vdW-DF2 against r²SCAN+rVV10": {"on_each_member's_sign": {"agree": 21, "disagree": 0}, "on_each_pair's_order": {"agree": 174, "disagree": 21, "too_close_to_tell": 15}, "mean_difference": -0.103, "mean_absolute_difference_as_percent_of_the_mean_size": 11.1, "mean_absolute_difference_in_changes_between_members_as_percent_of_their_mean_size": 36.6}, "ωB97M-V against r²SCAN+rVV10": {"on_each_member's_sign": {"agree": 20, "disagree": 0}, "on_each_pair's_order": {"agree": 167, "disagree": 5, "too_close_to_tell": 18}, "mean_difference": -0.024, "mean_absolute_difference_as_percent_of_the_mean_size": 4.5, "mean_absolute_difference_in_changes_between_members_as_percent_of_their_mean_size": 17.9}, "RPBE against r²SCAN+rVV10": {"on_each_member's_sign": {"agree": 21, "disagree": 0}, "on_each_pair's_order": {"agree": 89, "disagree": 102, "too_close_to_tell": 19}, "mean_difference": -0.206, "mean_absolute_difference_as_percent_of_the_mean_size": 45.8, "mean_absolute_difference_in_changes_between_members_as_percent_of_their_mean_size": 170.1}}}, {"quantity": "the saddle's energy from the gas, in eV", "methods_and_checks": ["A model of a step in thermal atomic layer etching. Materials and reagents are varied systematically, so this pair needn't be a known or workable etch. A star marks what is bound to the surface. Each gas is the one written molecule, though some would condense or form dimers, as those of Al and Ga do strongly. Plane-wave PAW DFT on slabs in the DFT code, with no zero-point terms. A learned potential proposed the structures, r²SCAN+rVV10 converged them, and any other method is a single point on those. This sort missed our check against the temperatures at which chlorosilanes begin to exchange Cl for F on fluoride powders, which tests only an order. Over 14 cases, the path's highest point over the free reagent in r²SCAN+rVV10 put 16 of 22 like pairs (73%) in the measured order, where the mark was 75% and chance gives 50%. No other reagent or sort of surface was tested. Si(CH₃)₄, which doesn't react, lay above SiCl₄ on 5 of the 5 fluorides that have both values, where the mark was 5 of 6. No single step's measured barrier was found. RPBE has no dispersion term, so can put a state that dispersion binds, as it does a large adsorbed molecule, far too high. The methods' agreement is therefore also counted without it. A search with twice the effort and another seed led DFT to a highest saddle or a product over 0.1 eV lower in 8 of 28 repeated cases (by up to 1.19 eV), and to another sort of outcome in 3. On bare oxides alone, it found a lower one in 4 of 7. "], "members": [{"member": "AlCl(CH₃)₂", "note": "F* + AlCl(CH₃)₂ → Cl* + AlF(CH₃)₂. Al goes to a bridging F of the same Li atom. The path rises with no saddle."}, {"member": "AlCl₂(CH₃)", "note": "F* + AlCl₂(CH₃) → Cl* + AlFCl(CH₃). Al goes to a bridging F of the same Li atom. The Al–F bond is already made at the path's start, and its forming may have a barrier. In r²SCAN+rVV10 this path's own products lie 0.8 eV above the saddle. In r²SCAN+rVV10 another proposed path, which wasn't followed, has a saddle 0.9 eV lower. Its own record lists a doubt.", "r²SCAN+rVV10": -0.7, "HSE06-D3(BJ)": -0.98, "rev-vdW-DF2": -0.45, "RPBE": 0.32, "ωB97M-V": -0.67}, {"member": "AlCl₃", "note": "F* + AlCl₃ → Cl* + AlFCl₂. Al goes to a bridging F of the same Li atom. The Al–F bond is already made at the path's start, and its forming may have a barrier. In r²SCAN+rVV10 this path's own products lie 1.0 eV above the saddle.", "r²SCAN+rVV10": -0.94, "HSE06-D3(BJ)": -1.24, "rev-vdW-DF2": -0.68, "RPBE": 0.08, "ωB97M-V": -0.91}, {"member": "BCl₃", "note": "F* + BCl₃ → Cl* + BFCl₂. B goes to a bridging F of the same Li atom. Its own record lists a doubt. Its saddle is very loose, or another motion's.", "r²SCAN+rVV10": -0.27, "HSE06-D3(BJ)": -0.5, "rev-vdW-DF2": -0.14, "RPBE": 0.42, "ωB97M-V": -0.28}, {"member": "BFCl₂", "note": "F* + BFCl₂ → Cl* + BF₂Cl. B goes to a bridging F of the same Li atom. The B–F bond is already made at the path's start, so its saddle is only a later part's, and an earlier one may lie higher. Its own record lists a doubt.", "r²SCAN+rVV10": -0.37, "HSE06-D3(BJ)": -0.52, "rev-vdW-DF2": -0.21, "RPBE": 0.21, "ωB97M-V": -0.34}, {"member": "BF₂Cl", "note": "F* + BF₂Cl → Cl* + BF₃. B goes to a bridging F that isn't bonded to that Li atom. A learned potential found a lower route with no saddle. The B–F bond forms before the path's start. A rough scan in DFT found no higher saddle on the way into that adduct. In r²SCAN+rVV10 this path's own products lie 0.6 eV above the saddle. Its path's highest saddle is another motion's."}, {"member": "CCl₄", "note": "F* + CCl₄ → Cl* + CFCl₃. C goes to a bridging F that isn't bonded to that Li atom. On its way CCl₃ is held as a cation, with a Bader charge of +0.5. In r²SCAN+rVV10 this path's own products lie 0.1 eV above the saddle. Its path's highest saddle is another motion's."}, {"member": "CH₃COCl", "note": "F* + CH₃COCl → Cl* + CH₃COF. C goes to a bridging F of the same Li atom. A learned potential found a lower route with no saddle. Its own record lists a doubt. Its saddle is very loose, or another motion's.", "r²SCAN+rVV10": 0.84, "HSE06-D3(BJ)": 0.77, "rev-vdW-DF2": 0.93, "RPBE": 1.28, "ωB97M-V": 0.88}, {"member": "GaCl₃", "note": "F* + GaCl₃ → Cl* + GaFCl₂. Ga goes to a bridging F that isn't bonded to that Li atom. Its path ends far above the lowest product."}, {"member": "HCl", "note": "F* + HCl → Cl* + HF. H goes to a bridging F of the same Li atom. A learned potential found a lower route with no saddle. Its own record lists a doubt.", "r²SCAN+rVV10": 0.5, "HSE06-D3(BJ)": 0.38, "rev-vdW-DF2": 0.51, "RPBE": 0.63, "ωB97M-V": 0.59}, {"member": "HfCl₄", "note": "F* + HfCl₄ → Cl* + HfFCl₃. Hf goes to a bridging F of the same Li atom. The path rises with no saddle."}, {"member": "MoO₂Cl₂", "note": "F* + MoO₂Cl₂ → Cl* + MoO₂FCl. Mo goes to a bridging F of the same Li atom. No saddle was found on its path, and the barrier is unknown."}, {"member": "NbCl₅", "note": "F* + NbCl₅ → Cl* + NbFCl₄. Nb goes to a bridging F of the same Li atom. The Nb–F bond is already made at the path's start, and its forming may have a barrier. In r²SCAN+rVV10 this path's own products lie 0.5 eV above the saddle. In r²SCAN+rVV10 another proposed path, which wasn't followed, has a saddle 0.4 eV lower. Its own record lists a doubt.", "r²SCAN+rVV10": -0.44, "HSE06-D3(BJ)": -0.75, "rev-vdW-DF2": -0.21, "RPBE": 0.6, "ωB97M-V": -0.47}, {"member": "PCl₃", "note": "F* + PCl₃ → Cl* + PFCl₂. P goes to a bridging F that isn't bonded to that Li atom. In r²SCAN+rVV10 this path's own products lie 0.6 eV above the saddle. Its path ends far above the lowest product."}, {"member": "SOCl₂", "note": "F* + SOCl₂ → Cl* + SOFCl. S goes to a bridging F of the same Li atom. A learned potential found a lower route with no saddle. Its own record lists a doubt.", "r²SCAN+rVV10": 0.72, "HSE06-D3(BJ)": 0.62, "rev-vdW-DF2": 0.81, "RPBE": 1.31, "ωB97M-V": 0.93}, {"member": "SiCl(CH₃)₃", "note": "F* + SiCl(CH₃)₃ → Cl* + SiF(CH₃)₃. Si goes to a bridging F of the same Li atom. In r²SCAN+rVV10 this path's own products lie 0.6 eV above the saddle. Its path ends far above the lowest product."}, {"member": "SiCl₂(CH₃)₂", "note": "F* + SiCl₂(CH₃)₂ → Cl* + SiFCl(CH₃)₂. Si goes to a bridging F that isn't bonded to that Li atom. In r²SCAN+rVV10 this path's own products lie 1.0 eV above the saddle. Its path ends far above the lowest product."}, {"member": "SiCl₃(CH₃)", "note": "F* + SiCl₃(CH₃) → Cl* + SiFCl₂(CH₃). Si goes to a bridging F of the same Li atom. In r²SCAN+rVV10 this path's own products lie 0.9 eV above the saddle. In r²SCAN+rVV10 another proposed path, which wasn't followed, has a saddle 0.2 eV lower. Its path ends far above the lowest product."}, {"member": "SiCl₄", "note": "F* + SiCl₄ → Cl* + SiFCl₃. Si goes to a bridging F of the same Li atom. The Si–F bond is already made at the path's start, so its saddle is only a later part's, and an earlier one may lie higher. No path was converged up to one of its minima, so a higher saddle may lie there. In r²SCAN+rVV10 another proposed path, which wasn't followed, has a saddle 0.4 eV lower. Its own record lists a doubt.", "r²SCAN+rVV10": 0.57, "HSE06-D3(BJ)": 0.28, "rev-vdW-DF2": 0.69, "RPBE": 1.33, "ωB97M-V": 0.59}, {"member": "SiFCl₃", "note": "F* + SiFCl₃ → Cl* + SiF₂Cl₂. Si goes to a bridging F of the same Li atom. In r²SCAN+rVV10 another proposed path, which the kept run didn't follow, has a saddle 0.5 eV lower. Its own record lists a doubt. Its saddle is very loose, or another motion's.", "r²SCAN+rVV10": 0.42, "HSE06-D3(BJ)": 0.2, "rev-vdW-DF2": 0.55, "RPBE": 1.15, "ωB97M-V": 0.45}, {"member": "SiF₂Cl₂", "note": "F* + SiF₂Cl₂ → Cl* + SiF₃Cl. Si goes to a bridging F that isn't bonded to that Li atom. In r²SCAN+rVV10 another proposed path, which wasn't followed, has a saddle 0.6 eV lower. Its own record lists a doubt.", "r²SCAN+rVV10": 0.32, "HSE06-D3(BJ)": 0.16, "rev-vdW-DF2": 0.6, "RPBE": 1.44, "ωB97M-V": 0.38}, {"member": "SiF₃Cl", "note": "F* + SiF₃Cl → Cl* + SiF₄. Si goes to a bridging F that isn't bonded to that Li atom. In r²SCAN+rVV10 another proposed path, which wasn't followed, has a saddle 0.6 eV lower. Its own record lists a doubt.", "r²SCAN+rVV10": 0.23, "HSE06-D3(BJ)": 0.13, "rev-vdW-DF2": 0.52, "RPBE": 1.33, "ωB97M-V": 0.32}, {"member": "SiHCl(CH₃)₂", "note": "F* + SiHCl(CH₃)₂ → Cl* + SiHF(CH₃)₂. Si goes to a bridging F that isn't bonded to that Li atom. In r²SCAN+rVV10 this path's own products lie 1.0 eV above the saddle. Its path ends far above the lowest product."}, {"member": "SiHCl₃", "note": "F* + SiHCl₃ → Cl* + SiHFCl₂. Si goes to a bridging F of the same Li atom. Its own record lists a doubt. Its saddle is very loose, or another motion's.", "r²SCAN+rVV10": 0.43, "HSE06-D3(BJ)": 0.16, "rev-vdW-DF2": 0.54, "RPBE": 1.1, "ωB97M-V": 0.45}, {"member": "SiH₂Cl₂", "note": "F* + SiH₂Cl₂ → Cl* + SiH₂FCl. Si goes to a bridging F of the same Li atom. The Si–F bond forms before the path's start. A rough scan in DFT found no higher saddle on the way into that adduct. No path was converged up to one of its minima, so a higher saddle may lie there. In r²SCAN+rVV10 another proposed path, which the kept run didn't follow, has a saddle 0.4 eV lower. Its own record lists a doubt. Its saddle is very loose, or another motion's.", "r²SCAN+rVV10": 0.7, "HSE06-D3(BJ)": 0.48, "rev-vdW-DF2": 0.8, "RPBE": 1.28, "ωB97M-V": 0.73}, {"member": "SnCl₂", "note": "F* + SnCl₂ → Cl* + SnFCl. Sn goes to a bridging F that isn't bonded to that Li atom. Its path ends far above the lowest product."}, {"member": "SnCl₄", "note": "F* + SnCl₄ → Cl* + SnFCl₃. Sn goes to a bridging F of the same Li atom. The path rises with no saddle."}, {"member": "TaCl₅", "note": "F* + TaCl₅ → Cl* + TaFCl₄. Ta goes to a bridging F of the same Li atom. The Ta–F bond is already made at the path's start, and its forming may have a barrier. In r²SCAN+rVV10 this path's own products lie 0.5 eV above the saddle. No path was converged up to one of its minima, so a higher saddle may lie there. In r²SCAN+rVV10 another proposed path, which the kept run didn't follow, has a saddle 0.4 eV lower. Its own record lists a doubt. Its saddle is very loose, or another motion's.", "r²SCAN+rVV10": -0.54, "HSE06-D3(BJ)": -0.89, "rev-vdW-DF2": -0.25, "RPBE": 0.58, "ωB97M-V": -0.57}, {"member": "TiCl₄", "note": "F* + TiCl₄ → Cl* + TiFCl₃. Ti goes to a bridging F of the same Li atom. Another pose relaxed to a reacted state, so there may be an easier way. In r²SCAN+rVV10 this path's own products lie 0.5 eV above the saddle. Only a part of the step has a saddle."}, {"member": "WCl₆", "note": "F* + WCl₆ → Cl* + WFCl₅. W goes to a bridging F of the same Li atom. The W–F bond is already made at the path's start, and its forming may have a barrier. No path was converged up to one of its minima, so a higher saddle may lie there. In r²SCAN+rVV10 another proposed path, which wasn't followed, has a saddle 0.4 eV lower. Its own record lists a doubt.", "r²SCAN+rVV10": 0.8, "HSE06-D3(BJ)": 0.42, "rev-vdW-DF2": 0.94, "RPBE": 1.78}, {"member": "ZrCl₄", "note": "F* + ZrCl₄ → Cl* + ZrFCl₃. Zr goes to a bridging F of the same Li atom. The path rises with no saddle."}], "agreement": {"margin": 0.03, "all methods but RPBE": {"on_each_member's_sign": {"agree": 16, "disagree": 0}, "on_each_pair's_order": {"agree": 102, "disagree": 8, "too_close_to_tell": 10}}, "all methods": {"on_each_member's_sign": {"agree": 10, "disagree": 6}, "on_each_pair's_order": {"agree": 84, "disagree": 26, "too_close_to_tell": 10}}, "HSE06-D3(BJ) against r²SCAN+rVV10": {"on_each_member's_sign": {"agree": 16, "disagree": 0}, "on_each_pair's_order": {"agree": 111, "disagree": 3, "too_close_to_tell": 6}, "mean_difference": -0.222, "mean_absolute_difference_as_percent_of_the_mean_size": 40.4, "mean_absolute_difference_in_changes_between_members_as_percent_of_their_mean_size": 16.7}, "rev-vdW-DF2 against r²SCAN+rVV10": {"on_each_member's_sign": {"agree": 16, "disagree": 0}, "on_each_pair's_order": {"agree": 108, "disagree": 4, "too_close_to_tell": 8}, "mean_difference": 0.168, "mean_absolute_difference_as_percent_of_the_mean_size": 30.5, "mean_absolute_difference_in_changes_between_members_as_percent_of_their_mean_size": 14.7}, "ωB97M-V against r²SCAN+rVV10": {"on_each_member's_sign": {"agree": 15, "disagree": 0}, "on_each_pair's_order": {"agree": 101, "disagree": 1, "too_close_to_tell": 3}, "mean_difference": 0.0407, "mean_absolute_difference_as_percent_of_the_mean_size": 9.4, "mean_absolute_difference_in_changes_between_members_as_percent_of_their_mean_size": 8.8}, "RPBE against r²SCAN+rVV10": {"on_each_member's_sign": {"agree": 10, "disagree": 6}, "on_each_pair's_order": {"agree": 89, "disagree": 22, "too_close_to_tell": 9}, "mean_difference": 0.786, "mean_absolute_difference_as_percent_of_the_mean_size": 143.0, "mean_absolute_difference_in_changes_between_members_as_percent_of_their_mean_size": 48.1}}}, {"quantity": "the adsorption energy, in eV", "methods_and_checks": ["A model of a step in thermal atomic layer etching. Materials and reagents are varied systematically, so this pair needn't be a known or workable etch. A star marks what is bound to the surface. Each gas is the one written molecule, though some would condense or form dimers, as those of Al and Ga do strongly. Plane-wave PAW DFT on slabs in the DFT code, with no zero-point terms. A learned potential proposed the structures, r²SCAN+rVV10 converged them, and any other method is a single point on those. This sort missed our check against the temperatures at which chlorosilanes begin to exchange Cl for F on fluoride powders, which tests only an order. Over 14 cases, the path's highest point over the free reagent in r²SCAN+rVV10 put 16 of 22 like pairs (73%) in the measured order, where the mark was 75% and chance gives 50%. No other reagent or sort of surface was tested. Si(CH₃)₄, which doesn't react, lay above SiCl₄ on 5 of the 5 fluorides that have both values, where the mark was 5 of 6. No single step's measured barrier was found. RPBE has no dispersion term, so can put a state that dispersion binds, as it does a large adsorbed molecule, far too high. The methods' agreement is therefore also counted without it. A search with twice the effort and another seed led DFT to a highest saddle or a product over 0.1 eV lower in 8 of 28 repeated cases (by up to 1.19 eV), and to another sort of outcome in 3. On bare oxides alone, it found a lower one in 4 of 7. "], "members": [{"member": "AlCl(CH₃)₂", "note": "F* + AlCl(CH₃)₂ → Cl* + AlF(CH₃)₂. The gas is bound as an adduct, by its Al to the surface's F.", "r²SCAN+rVV10": -1.44, "HSE06-D3(BJ)": -1.65, "rev-vdW-DF2": -1.19, "RPBE": -0.46, "ωB97M-V": -1.38}, {"member": "AlCl₂(CH₃)", "note": "F* + AlCl₂(CH₃) → Cl* + AlFCl(CH₃). The gas is bound as an adduct, by its Al to the surface's F. Its own record lists a doubt.", "r²SCAN+rVV10": -1.67, "HSE06-D3(BJ)": -1.89, "rev-vdW-DF2": -1.41, "RPBE": -0.73, "ωB97M-V": -1.61}, {"member": "AlCl₃", "note": "F* + AlCl₃ → Cl* + AlFCl₂. The gas is bound as an adduct, by its Al to the surface's F.", "r²SCAN+rVV10": -1.88, "HSE06-D3(BJ)": -2.12, "rev-vdW-DF2": -1.6, "RPBE": -0.93, "ωB97M-V": -1.82}, {"member": "BCl₃", "note": "F* + BCl₃ → Cl* + BFCl₂. The gas is bound as an adduct, by its B to the surface's F. Its own record lists a doubt.", "r²SCAN+rVV10": -0.81, "HSE06-D3(BJ)": -1.02, "rev-vdW-DF2": -0.61, "RPBE": 0.08, "ωB97M-V": -0.82}, {"member": "BFCl₂", "note": "F* + BFCl₂ → Cl* + BF₂Cl. The gas is bound as an adduct, by its B to the surface's F. Its own record lists a doubt.", "r²SCAN+rVV10": -0.97, "HSE06-D3(BJ)": -1.08, "rev-vdW-DF2": -0.73, "RPBE": -0.06, "ωB97M-V": -0.93}, {"member": "BF₂Cl", "note": "F* + BF₂Cl → Cl* + BF₃. The gas is bound as an adduct, by its B to the surface's F. Its own record lists a doubt.", "r²SCAN+rVV10": -1.01, "HSE06-D3(BJ)": -1.02, "rev-vdW-DF2": -0.75, "RPBE": -0.13, "ωB97M-V": -0.93}, {"member": "CCl₄", "note": "F* + CCl₄ → Cl* + CFCl₃. Its own record lists a doubt.", "r²SCAN+rVV10": -0.4, "HSE06-D3(BJ)": -0.56, "rev-vdW-DF2": -0.29, "RPBE": 0.27}, {"member": "CH₃COCl", "note": "F* + CH₃COCl → Cl* + CH₃COF. Its own record lists a doubt.", "r²SCAN+rVV10": -0.42, "HSE06-D3(BJ)": -0.5, "rev-vdW-DF2": -0.3, "RPBE": 0.23, "ωB97M-V": -0.39}, {"member": "GaCl₃", "note": "F* + GaCl₃ → Cl* + GaFCl₂. The gas is bound as an adduct, by its Ga to the surface's F. Its own record lists a doubt.", "r²SCAN+rVV10": -1.34, "HSE06-D3(BJ)": -1.54, "rev-vdW-DF2": -1.04, "RPBE": -0.35, "ωB97M-V": -1.27}, {"member": "HCl", "note": "F* + HCl → Cl* + HF. Its own record lists a doubt.", "r²SCAN+rVV10": -0.33, "HSE06-D3(BJ)": -0.38, "rev-vdW-DF2": -0.28, "RPBE": -0.05, "ωB97M-V": -0.24}, {"member": "HfCl₄", "note": "F* + HfCl₄ → Cl* + HfFCl₃. The gas is bound as an adduct, by its Hf to the surface's F.", "r²SCAN+rVV10": -1.0, "HSE06-D3(BJ)": -1.3, "rev-vdW-DF2": -0.76, "RPBE": 0.03, "ωB97M-V": -1.01}, {"member": "MoO₂Cl₂", "note": "F* + MoO₂Cl₂ → Cl* + MoO₂FCl. The gas is bound as an adduct, by its Mo to the surface's F. HSE06-D3(BJ) is less sure here.", "r²SCAN+rVV10": -0.72, "HSE06-D3(BJ)": -0.89, "rev-vdW-DF2": -0.49, "RPBE": 0.27, "ωB97M-V": -0.62}, {"member": "NbCl₅", "note": "F* + NbCl₅ → Cl* + NbFCl₄. The gas is bound as an adduct, by its Nb to the surface's F. Its own record lists a doubt.", "r²SCAN+rVV10": -1.26, "HSE06-D3(BJ)": -1.58, "rev-vdW-DF2": -0.97, "RPBE": 0.04, "ωB97M-V": -1.25}, {"member": "PCl₃", "note": "F* + PCl₃ → Cl* + PFCl₂. Its own record lists a doubt.", "r²SCAN+rVV10": -0.44, "HSE06-D3(BJ)": -0.64, "rev-vdW-DF2": -0.33, "RPBE": 0.24, "ωB97M-V": -0.43}, {"member": "SOCl₂", "note": "F* + SOCl₂ → Cl* + SOFCl. Its own record lists a doubt.", "r²SCAN+rVV10": -0.44, "HSE06-D3(BJ)": -0.57, "rev-vdW-DF2": -0.32, "RPBE": 0.21, "ωB97M-V": -0.41}, {"member": "SiCl(CH₃)₃", "note": "F* + SiCl(CH₃)₃ → Cl* + SiF(CH₃)₃. Its own record lists a doubt.", "r²SCAN+rVV10": -0.36, "HSE06-D3(BJ)": -0.59, "rev-vdW-DF2": -0.28, "RPBE": 0.25, "ωB97M-V": -0.35}, {"member": "SiCl₂(CH₃)₂", "note": "F* + SiCl₂(CH₃)₂ → Cl* + SiFCl(CH₃)₂. Its own record lists a doubt.", "r²SCAN+rVV10": -0.4, "HSE06-D3(BJ)": -0.62, "rev-vdW-DF2": -0.31, "RPBE": 0.24, "ωB97M-V": -0.39}, {"member": "SiCl₃(CH₃)", "note": "F* + SiCl₃(CH₃) → Cl* + SiFCl₂(CH₃). Its own record lists a doubt.", "r²SCAN+rVV10": -0.4, "HSE06-D3(BJ)": -0.63, "rev-vdW-DF2": -0.3, "RPBE": 0.28, "ωB97M-V": -0.39}, {"member": "SiCl₄", "note": "F* + SiCl₄ → Cl* + SiFCl₃. Its own record lists a doubt.", "r²SCAN+rVV10": -0.41, "HSE06-D3(BJ)": -0.65, "rev-vdW-DF2": -0.3, "RPBE": 0.27, "ωB97M-V": -0.4}, {"member": "SiFCl₃", "note": "F* + SiFCl₃ → Cl* + SiF₂Cl₂. Its own record lists a doubt.", "r²SCAN+rVV10": -0.43, "HSE06-D3(BJ)": -0.61, "rev-vdW-DF2": -0.3, "RPBE": 0.26, "ωB97M-V": -0.41}, {"member": "SiF₂Cl₂", "note": "F* + SiF₂Cl₂ → Cl* + SiF₃Cl. Its own record lists a doubt.", "r²SCAN+rVV10": -0.45, "HSE06-D3(BJ)": -0.55, "rev-vdW-DF2": -0.28, "RPBE": 0.24, "ωB97M-V": -0.4}, {"member": "SiF₃Cl", "note": "F* + SiF₃Cl → Cl* + SiF₄. The gas is bound as an adduct, by its Si to the surface's F. Its own record lists a doubt.", "r²SCAN+rVV10": -0.41, "HSE06-D3(BJ)": -0.49, "rev-vdW-DF2": -0.18, "RPBE": 0.48, "ωB97M-V": -0.33}, {"member": "SiHCl(CH₃)₂", "note": "F* + SiHCl(CH₃)₂ → Cl* + SiHF(CH₃)₂. Its own record lists a doubt.", "r²SCAN+rVV10": -0.37, "HSE06-D3(BJ)": -0.57, "rev-vdW-DF2": -0.28, "RPBE": 0.22, "ωB97M-V": -0.37}, {"member": "SiHCl₃", "note": "F* + SiHCl₃ → Cl* + SiHFCl₂. Its own record lists a doubt.", "r²SCAN+rVV10": -0.38, "HSE06-D3(BJ)": -0.6, "rev-vdW-DF2": -0.28, "RPBE": 0.24, "ωB97M-V": -0.38}, {"member": "SiH₂Cl₂", "note": "F* + SiH₂Cl₂ → Cl* + SiH₂FCl. Its own record lists a doubt.", "r²SCAN+rVV10": -0.35, "HSE06-D3(BJ)": -0.52, "rev-vdW-DF2": -0.25, "RPBE": 0.2, "ωB97M-V": -0.34}, {"member": "SnCl₂", "note": "F* + SnCl₂ → Cl* + SnFCl. The gas is bound as an adduct, by its Sn to the surface's F. Its own record lists a doubt.", "r²SCAN+rVV10": -1.05, "HSE06-D3(BJ)": -1.22, "rev-vdW-DF2": -0.82, "RPBE": -0.2, "ωB97M-V": -0.99}, {"member": "SnCl₄", "note": "F* + SnCl₄ → Cl* + SnFCl₃. The gas is bound as an adduct, by its Sn to the surface's F.", "r²SCAN+rVV10": -0.57, "HSE06-D3(BJ)": -0.78, "rev-vdW-DF2": -0.35, "RPBE": 0.41, "ωB97M-V": -0.49}, {"member": "TaCl₅", "note": "F* + TaCl₅ → Cl* + TaFCl₄. The gas is bound as an adduct, by its Ta to the surface's F. Its own record lists a doubt.", "r²SCAN+rVV10": -1.4, "HSE06-D3(BJ)": -1.75, "rev-vdW-DF2": -1.09, "RPBE": -0.09, "ωB97M-V": -1.41}, {"member": "TiCl₄", "note": "F* + TiCl₄ → Cl* + TiFCl₃. The gas is bound as an adduct, by its Ti to the surface's F. Its own record lists a doubt.", "r²SCAN+rVV10": -0.6, "HSE06-D3(BJ)": -0.9, "rev-vdW-DF2": -0.38, "RPBE": 0.39, "ωB97M-V": -0.56}, {"member": "WCl₆", "note": "F* + WCl₆ → Cl* + WFCl₅. Its own record lists a doubt.", "r²SCAN+rVV10": -0.45, "HSE06-D3(BJ)": -0.77, "rev-vdW-DF2": -0.33, "RPBE": 0.27}, {"member": "ZrCl₄", "note": "F* + ZrCl₄ → Cl* + ZrFCl₃. The gas is bound as an adduct, by its Zr to the surface's F.", "r²SCAN+rVV10": -0.99, "HSE06-D3(BJ)": -1.3, "rev-vdW-DF2": -0.76, "RPBE": 0.04, "ωB97M-V": -1.0}], "agreement": {"margin": 0.03, "all methods but RPBE": {"on_each_member's_sign": {"agree": 31, "disagree": 0}, "on_each_pair's_order": {"agree": 350, "disagree": 19, "too_close_to_tell": 96}}, "all methods": {"on_each_member's_sign": {"agree": 9, "disagree": 21, "too_close_to_tell": 1}, "on_each_pair's_order": {"agree": 275, "disagree": 103, "too_close_to_tell": 87}}, "HSE06-D3(BJ) against r²SCAN+rVV10": {"on_each_member's_sign": {"agree": 31, "disagree": 0}, "on_each_pair's_order": {"agree": 369, "disagree": 17, "too_close_to_tell": 79}, "mean_difference": -0.198, "mean_absolute_difference_as_percent_of_the_mean_size": 26.5, "mean_absolute_difference_in_changes_between_members_as_percent_of_their_mean_size": 19.6}, "rev-vdW-DF2 against r²SCAN+rVV10": {"on_each_member's_sign": {"agree": 31, "disagree": 0}, "on_each_pair's_order": {"agree": 360, "disagree": 4, "too_close_to_tell": 101}, "mean_difference": 0.18, "mean_absolute_difference_as_percent_of_the_mean_size": 24.1, "mean_absolute_difference_in_changes_between_members_as_percent_of_their_mean_size": 18.7}, "ωB97M-V against r²SCAN+rVV10": {"on_each_member's_sign": {"agree": 29, "disagree": 0}, "on_each_pair's_order": {"agree": 338, "disagree": 1, "too_close_to_tell": 67}, "mean_difference": 0.0338, "mean_absolute_difference_as_percent_of_the_mean_size": 4.8, "mean_absolute_difference_in_changes_between_members_as_percent_of_their_mean_size": 7.9}, "RPBE against r²SCAN+rVV10": {"on_each_member's_sign": {"agree": 9, "disagree": 21, "too_close_to_tell": 1}, "on_each_pair's_order": {"agree": 287, "disagree": 72, "too_close_to_tell": 106}, "mean_difference": 0.816, "mean_absolute_difference_as_percent_of_the_mean_size": 109.3, "mean_absolute_difference_in_changes_between_members_as_percent_of_their_mean_size": 51.4}}}, {"quantity": "the reaction energy, in eV", "methods_and_checks": ["A model of a step in thermal atomic layer etching. Materials and reagents are varied systematically, so this pair needn't be a known or workable etch. A star marks what is bound to the surface. Each gas is the one written molecule, though some would condense or form dimers, as those of Al and Ga do strongly. Plane-wave PAW DFT on slabs in the DFT code, with no zero-point terms. A learned potential proposed the structures, r²SCAN+rVV10 converged them, and any other method is a single point on those. This sort missed our check against the temperatures at which chlorosilanes begin to exchange Cl for F on fluoride powders, which tests only an order. Over 14 cases, the path's highest point over the free reagent in r²SCAN+rVV10 put 16 of 22 like pairs (73%) in the measured order, where the mark was 75% and chance gives 50%. No other reagent or sort of surface was tested. Si(CH₃)₄, which doesn't react, lay above SiCl₄ on 5 of the 5 fluorides that have both values, where the mark was 5 of 6. No single step's measured barrier was found. RPBE has no dispersion term, so can put a state that dispersion binds, as it does a large adsorbed molecule, far too high. The methods' agreement is therefore also counted without it. A search with twice the effort and another seed led DFT to a highest saddle or a product over 0.1 eV lower in 8 of 28 repeated cases (by up to 1.19 eV), and to another sort of outcome in 3. On bare oxides alone, it found a lower one in 4 of 7. "], "members": [{"member": "AlCl(CH₃)₂", "note": "F* + AlCl(CH₃)₂ → Cl* + AlF(CH₃)₂.", "r²SCAN+rVV10": 0.08, "HSE06-D3(BJ)": -0.05, "rev-vdW-DF2": 0.12, "RPBE": 0.24, "ωB97M-V": 0.04}, {"member": "AlCl₂(CH₃)", "note": "F* + AlCl₂(CH₃) → Cl* + AlFCl(CH₃). Its own record lists a doubt.", "r²SCAN+rVV10": 0.05, "HSE06-D3(BJ)": -0.07, "rev-vdW-DF2": 0.1, "RPBE": 0.22, "ωB97M-V": 0.02}, {"member": "AlCl₃", "note": "F* + AlCl₃ → Cl* + AlFCl₂.", "r²SCAN+rVV10": 0.06, "HSE06-D3(BJ)": -0.06, "rev-vdW-DF2": 0.12, "RPBE": 0.24, "ωB97M-V": 0.03}, {"member": "BCl₃", "note": "F* + BCl₃ → Cl* + BFCl₂. Its own record lists a doubt.", "r²SCAN+rVV10": -0.31, "HSE06-D3(BJ)": -0.44, "rev-vdW-DF2": -0.19, "RPBE": -0.09, "ωB97M-V": -0.36}, {"member": "BFCl₂", "note": "F* + BFCl₂ → Cl* + BF₂Cl. Its own record lists a doubt.", "r²SCAN+rVV10": -0.34, "HSE06-D3(BJ)": -0.49, "rev-vdW-DF2": -0.22, "RPBE": -0.11, "ωB97M-V": -0.39}, {"member": "BF₂Cl", "note": "F* + BF₂Cl → Cl* + BF₃. The surface after is in the lowest form that was found with the ligand on that atom, and not the path's own. Its own record lists a doubt.", "r²SCAN+rVV10": -0.35, "rev-vdW-DF2": -0.23, "RPBE": -0.1, "HSE06-D3(BJ)": -0.51, "ωB97M-V": -0.39}, {"member": "CCl₄", "note": "F* + CCl₄ → Cl* + CFCl₃. The surface after is in the lowest form that was found with the ligand on that atom, and not the path's own. Its own record lists a doubt.", "r²SCAN+rVV10": 0.03, "rev-vdW-DF2": 0.2, "RPBE": 0.23, "HSE06-D3(BJ)": -0.09, "ωB97M-V": 0.04}, {"member": "CH₃COCl", "note": "F* + CH₃COCl → Cl* + CH₃COF. Its own record lists a doubt.", "r²SCAN+rVV10": 0.13, "HSE06-D3(BJ)": -0.06, "rev-vdW-DF2": 0.25, "RPBE": 0.33, "ωB97M-V": 0.03}, {"member": "GaCl₃", "note": "F* + GaCl₃ → Cl* + GaFCl₂. The surface after is in the lowest form that was found with the ligand on that atom, and not the path's own. Its own record lists a doubt.", "r²SCAN+rVV10": 0.64, "rev-vdW-DF2": 0.71, "RPBE": 0.78, "HSE06-D3(BJ)": 0.52, "ωB97M-V": 0.62}, {"member": "HCl", "note": "F* + HCl → Cl* + HF. Its own record lists a doubt.", "r²SCAN+rVV10": 0.29, "HSE06-D3(BJ)": 0.1, "rev-vdW-DF2": 0.37, "RPBE": 0.46, "ωB97M-V": 0.25}, {"member": "HfCl₄", "note": "F* + HfCl₄ → Cl* + HfFCl₃.", "r²SCAN+rVV10": 0.1, "HSE06-D3(BJ)": -0.02, "rev-vdW-DF2": 0.16, "RPBE": 0.21, "ωB97M-V": 0.06}, {"member": "MoO₂Cl₂", "note": "F* + MoO₂Cl₂ → Cl* + MoO₂FCl.", "r²SCAN+rVV10": 0.34, "HSE06-D3(BJ)": 0.22, "rev-vdW-DF2": 0.41, "RPBE": 0.48, "ωB97M-V": 0.29}, {"member": "NbCl₅", "note": "F* + NbCl₅ → Cl* + NbFCl₄. Its own record lists a doubt.", "r²SCAN+rVV10": 0.05, "HSE06-D3(BJ)": -0.04, "rev-vdW-DF2": 0.15, "RPBE": 0.19, "ωB97M-V": -0.03}, {"member": "PCl₃", "note": "F* + PCl₃ → Cl* + PFCl₂. The surface after is in the lowest form that was found with the ligand on that atom, and not the path's own. Its own record lists a doubt.", "r²SCAN+rVV10": -0.01, "rev-vdW-DF2": 0.12, "RPBE": 0.22, "HSE06-D3(BJ)": -0.13, "ωB97M-V": -0.09}, {"member": "SOCl₂", "note": "F* + SOCl₂ → Cl* + SOFCl. Its own record lists a doubt.", "r²SCAN+rVV10": 0.24, "HSE06-D3(BJ)": 0.08, "rev-vdW-DF2": 0.38, "RPBE": 0.46, "ωB97M-V": 0.1}, {"member": "SiCl(CH₃)₃", "note": "F* + SiCl(CH₃)₃ → Cl* + SiF(CH₃)₃. The surface after is in the lowest form that was found with the ligand on that atom, and not the path's own. Its own record lists a doubt.", "r²SCAN+rVV10": -0.1, "rev-vdW-DF2": 0.01, "RPBE": 0.11, "HSE06-D3(BJ)": -0.2, "ωB97M-V": -0.13}, {"member": "SiCl₂(CH₃)₂", "note": "F* + SiCl₂(CH₃)₂ → Cl* + SiFCl(CH₃)₂. The surface after is in the lowest form that was found with the ligand on that atom, and not the path's own. Its own record lists a doubt.", "r²SCAN+rVV10": -0.18, "rev-vdW-DF2": -0.06, "RPBE": 0.04, "HSE06-D3(BJ)": -0.28, "ωB97M-V": -0.2}, {"member": "SiCl₃(CH₃)", "note": "F* + SiCl₃(CH₃) → Cl* + SiFCl₂(CH₃). The surface after is in the lowest form that was found with the ligand on that atom, and not the path's own. Its own record lists a doubt.", "r²SCAN+rVV10": -0.23, "rev-vdW-DF2": -0.1, "RPBE": 0.0, "HSE06-D3(BJ)": -0.32, "ωB97M-V": -0.25}, {"member": "SiCl₄", "note": "F* + SiCl₄ → Cl* + SiFCl₃. Its own record lists a doubt.", "r²SCAN+rVV10": -0.25, "HSE06-D3(BJ)": -0.34, "rev-vdW-DF2": -0.12, "RPBE": -0.02, "ωB97M-V": -0.27}, {"member": "SiFCl₃", "note": "F* + SiFCl₃ → Cl* + SiF₂Cl₂. Its own record lists a doubt.", "r²SCAN+rVV10": -0.26, "HSE06-D3(BJ)": -0.36, "rev-vdW-DF2": -0.13, "RPBE": -0.02, "ωB97M-V": -0.28}, {"member": "SiF₂Cl₂", "note": "F* + SiF₂Cl₂ → Cl* + SiF₃Cl. Its own record lists a doubt.", "r²SCAN+rVV10": -0.27, "HSE06-D3(BJ)": -0.38, "rev-vdW-DF2": -0.14, "RPBE": -0.02, "ωB97M-V": -0.29}, {"member": "SiF₃Cl", "note": "F* + SiF₃Cl → Cl* + SiF₄. Its own record lists a doubt.", "r²SCAN+rVV10": -0.27, "HSE06-D3(BJ)": -0.39, "rev-vdW-DF2": -0.15, "RPBE": -0.02, "ωB97M-V": -0.29}, {"member": "SiHCl(CH₃)₂", "note": "F* + SiHCl(CH₃)₂ → Cl* + SiHF(CH₃)₂. The surface after is in the lowest form that was found with the ligand on that atom, and not the path's own. Its own record lists a doubt.", "r²SCAN+rVV10": -0.1, "rev-vdW-DF2": 0.0, "RPBE": 0.12, "HSE06-D3(BJ)": -0.2, "ωB97M-V": -0.13}, {"member": "SiHCl₃", "note": "F* + SiHCl₃ → Cl* + SiHFCl₂. Its own record lists a doubt.", "r²SCAN+rVV10": -0.22, "HSE06-D3(BJ)": -0.32, "rev-vdW-DF2": -0.1, "RPBE": 0.02, "ωB97M-V": -0.24}, {"member": "SiH₂Cl₂", "note": "F* + SiH₂Cl₂ → Cl* + SiH₂FCl. Its own record lists a doubt.", "r²SCAN+rVV10": -0.16, "HSE06-D3(BJ)": -0.26, "rev-vdW-DF2": -0.05, "RPBE": 0.07, "ωB97M-V": -0.19}, {"member": "SnCl₂", "note": "F* + SnCl₂ → Cl* + SnFCl. The surface after is in the lowest form that was found with the ligand on that atom, and not the path's own. Its own record lists a doubt.", "r²SCAN+rVV10": 0.54, "rev-vdW-DF2": 0.6, "RPBE": 0.68, "HSE06-D3(BJ)": 0.44, "ωB97M-V": 0.5}, {"member": "SnCl₄", "note": "F* + SnCl₄ → Cl* + SnFCl₃.", "r²SCAN+rVV10": 0.62, "HSE06-D3(BJ)": 0.53, "rev-vdW-DF2": 0.7, "RPBE": 0.75, "ωB97M-V": 0.61}, {"member": "TaCl₅", "note": "F* + TaCl₅ → Cl* + TaFCl₄. Its own record lists a doubt.", "r²SCAN+rVV10": -0.02, "HSE06-D3(BJ)": -0.1, "rev-vdW-DF2": 0.09, "RPBE": 0.14, "ωB97M-V": -0.07}, {"member": "TiCl₄", "note": "F* + TiCl₄ → Cl* + TiFCl₃. Its own record lists a doubt.", "r²SCAN+rVV10": 0.08, "HSE06-D3(BJ)": -0.05, "rev-vdW-DF2": 0.16, "RPBE": 0.2, "ωB97M-V": 0.02}, {"member": "WCl₆", "note": "F* + WCl₆ → Cl* + WFCl₅. Its own record lists a doubt.", "r²SCAN+rVV10": 0.03, "HSE06-D3(BJ)": -0.03, "rev-vdW-DF2": 0.17, "RPBE": 0.2}, {"member": "ZrCl₄", "note": "F* + ZrCl₄ → Cl* + ZrFCl₃.", "r²SCAN+rVV10": 0.1, "HSE06-D3(BJ)": -0.03, "rev-vdW-DF2": 0.16, "RPBE": 0.21, "ωB97M-V": 0.04}], "agreement": {"margin": 0.03, "all methods but RPBE": {"on_each_member's_sign": {"agree": 17, "disagree": 9, "too_close_to_tell": 5}, "on_each_pair's_order": {"agree": 393, "disagree": 8, "too_close_to_tell": 64}}, "all methods": {"on_each_member's_sign": {"agree": 9, "disagree": 13, "too_close_to_tell": 9}, "on_each_pair's_order": {"agree": 381, "disagree": 11, "too_close_to_tell": 73}}, "HSE06-D3(BJ) against r²SCAN+rVV10": {"on_each_member's_sign": {"agree": 19, "disagree": 6, "too_close_to_tell": 6}, "on_each_pair's_order": {"agree": 408, "disagree": 0, "too_close_to_tell": 57}, "mean_difference": -0.117, "mean_absolute_difference_as_percent_of_the_mean_size": 56.4, "mean_absolute_difference_in_changes_between_members_as_percent_of_their_mean_size": 10.5}, "rev-vdW-DF2 against r²SCAN+rVV10": {"on_each_member's_sign": {"agree": 25, "disagree": 0, "too_close_to_tell": 6}, "on_each_pair's_order": {"agree": 405, "disagree": 5, "too_close_to_tell": 55}, "mean_difference": 0.103, "mean_absolute_difference_as_percent_of_the_mean_size": 49.3, "mean_absolute_difference_in_changes_between_members_as_percent_of_their_mean_size": 12.1}, "ωB97M-V against r²SCAN+rVV10": {"on_each_member's_sign": {"agree": 22, "disagree": 0, "too_close_to_tell": 8}, "on_each_pair's_order": {"agree": 386, "disagree": 0, "too_close_to_tell": 49}, "mean_difference": -0.041, "mean_absolute_difference_as_percent_of_the_mean_size": 19.5, "mean_absolute_difference_in_changes_between_members_as_percent_of_their_mean_size": 9.9}, "RPBE against r²SCAN+rVV10": {"on_each_member's_sign": {"agree": 17, "disagree": 4, "too_close_to_tell": 10}, "on_each_pair's_order": {"agree": 394, "disagree": 0, "too_close_to_tell": 71}, "mean_difference": 0.191, "mean_absolute_difference_as_percent_of_the_mean_size": 91.6, "mean_absolute_difference_in_changes_between_members_as_percent_of_their_mean_size": 17.4}}}]}